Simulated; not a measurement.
{"formula": "CaBr2", "space_group": "P4_2/mnm", "property": "band gap", "method": {"name": "HSE06, without phonons or spin–orbit coupling, but for the values that name the coupling", "program": "dft"}, "notes": ["The remaining notes are on the crystal's structure and ground state.", "A measured crystal that otherwise matches it is reported with a distortion to a lower symmetry, which the calculated one lacks.", "A real form can lie above another if it is made at high pressure or temperature. DFT can also misrank two forms, as r²SCAN puts rutile above anatase, and hcp Co above bcc."], "caution": "The crystal's structure or ground state is in some doubt; see the notes after the results.", "structure": {"cell": {"a": 6.761, "c": 4.334}, "sites": [["Ca", "2a", 0, 0, 0], ["Br", "4f", 0.3013, 0.3013, 0]], "relaxed_in": "r²SCAN+rVV10", "starting_structure": "a calculated one from the Materials Project"}, "values": {"band_gap_eV": 5.81, "gap_type": "direct", "valence_top_at": "Γ", "conduction_bottom_at": "Γ", "least_direct_gap_eV": 5.81, "band_gap_with_spin_orbit_eV": 5.79}, "ground_state": {"method": "r²SCAN+rVV10", "program": "dft", "energy_above_hull_meV_per_atom": 12, "band_gap_eV": 4.95, "magnetic_order": "none"}, "notes_on_the_results": {"notes": ["The gap with spin–orbit coupling is HSE06's, less the 0.02 eV that the coupling takes from the gap in r²SCAN on this structure.", "The remaining notes are on the crystal's structure and ground state.", "The crystal lies 12 meV per atom above another structure of this formula, one from Alexandria in space group R-3m.", "Another structure of this formula, a measured one (COD 4031227) in space group Pnnm, lies 6 meV per atom below the crystal."], "on_the_method": {"known_error": "In our tests on ten ionic halides to which it gave 4 to 6 eV, HSE06 was 1.1 to 2.6 eV narrower than the measured band gap."}}, "run_times": {"this_property": ["HSE06 single point with band energies (6 atoms, 45 k-points, bands at 5 k-points): 9 s on 16 vCPUs (AMD EPYC).", "r²SCAN single point, 2 runs (6 atoms): 5 s (48 k-points) and 8 s (192 k-points) on 4 vCPUs (AMD EPYC).", "r²SCAN single point with band energies, 2 runs (6 atoms, 48 k-points): 6 s (bands at 3 k-points) and 8 s (bands at 54 k-points) on 4 vCPUs (AMD EPYC).", "r²SCAN+SOC single point with band energies (6 atoms, 48 k-points, with a search for the band edges over many further k-points): 6 s on 16 vCPUs (AMD EPYC).", "Together these used 5.8 vCPU-minutes.", "Of these, the runs added for a study of the band edges with spin–orbit coupling (methods run: r²SCAN, r²SCAN+SOC) used 3.4 vCPU-minutes.", "A calculation may also rest on runs that weren't added for it."]}}